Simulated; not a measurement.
{"formula": "Fr2Rb3AtO6", "space_group": "C2/m", "property": "refractive index and optical absorption", "method": {"name": "r²SCAN by independent particles, moved to HSE06's gap, without excitons, local fields, phonons or spin–orbit coupling", "program": "dft", "known_error": "In our tests on 54 crystals with direct gaps over 1.2 eV, it missed the refractive index measured below the gap by 3% on average, while Abbe numbers were about a quarter too high, and absorption near the edge was often only half the measured."}, "notes": ["If p, d or f levels of At form a band edge, spin–orbit coupling mixes them, which can brighten a weak or forbidden transition, though not one that parity forbids, and can shrink the spread between polarisations.", "The onsets share the error of HSE06's gap. In our tests on 150 semiconductors to which it gave 1 to 4 eV, HSE06 missed the measured gap by 0.3 eV on average, and was up to about 1 eV too narrow in ionic ones.", "The remaining notes are on the crystal's structure and ground state.", "Nearly all the compounds of At and Fr from which the hull is built are copies of like elements' compounds, so a missing competing phase is likelier than usual.", "Spin–orbit coupling, left out unless a result names it, is strong in At. In our r²SCAN tests it raised four astatides' formation energies by 0.2 eV per At atom, lowered KAtF₄'s by as much, and narrowed the astatides' gaps by up to 0.9 eV.", "The gap in r²SCAN is typically 20 to 30% too narrow, by our tests."], "values": {"refractive_index_at_long_wavelengths": 1.84, "electronic_permittivity": 3.38, "refractive_index_at_589_nm": 1.9, "refractive_index_at_589_nm_by_polarisation": {"along a": 1.87, "along b": 1.91, "perpendicular to the ab plane": 1.92}, "birefringence_at_long_wavelengths": 0.031, "birefringence_at_589_nm": 0.049, "abbe_number": null, "onset_of_direct_absorption_at_1_per_μm_eV": 2.96, "onset_above_band_gap_eV": 0.5, "onset_of_direct_absorption_at_10_per_μm_eV": 3.46, "direct_absorption_at_589_nm_per_μm": 0, "efficiency_of_an_ideal_solar_cell_0.5_μm_thick_by_direct_absorption_percent": 5.4}, "structure": {"cell": {"a": 6.938, "b": 11.907, "c": 6.97, "beta": 112.59}, "sites": [["Fr", "4g", 0, 0.3229, 0], ["Rb", "2a", 0, 0, 0], ["Rb", "4h", 0, 0.1653, 0.5], ["At", "2d", 0, 0.5, 0.5], ["O", "4i", 0.3307, 0, 0.681], ["O", "8j", 0.1895, 0.3799, 0.6829]], "relaxed_in": "r²SCAN", "starting_structure": "a guess, made by putting other elements into another crystal's structure, with its cell estimated from like compounds, by learned potentials and a fit to DFT's volumes"}, "ground_state": {"method": "r²SCAN", "program": "dft", "energy_above_hull_meV_per_atom": 0, "magnetic_order": "none"}, "notes_on_the_results": {"notes": ["Every transition is moved up by 1.00 eV, which makes the least direct gap 2.46 eV, as in HSE06. That is also its band gap.", "The transition across r²SCAN's least direct gap, at Γ, is forbidden or nearly so: its Kane energy 2|p|²/m is under 0.01 eV. The first transition at that point whose mean Kane energy is 1 eV or more lies 0.81 eV higher.", "Direct absorption that is under 1 per μm, but can still matter in a thick piece, begins at the least direct gap of 2.46 eV.", "Some polarisation reaches 1 per μm at 2.91 eV, and at 2.99 eV all of them do, a spread of 0.08 eV. The first polarisation lies along b and the last at 23° from a, 90° apart.", "Up to 9 eV, the mean ε₂, smoothed by 0.1 eV, has peaks of 2.3 at 3.7 eV and 8.1 at 7.6 eV.", "The mean index rises by 0.0722 from 656 to 486 nm, for an Abbe number of 12.5, which doesn't count, since the crystal absorbs at or near those wavelengths.", "Sunlight (AM1.5G) offers 6.7 mA/cm² above the band gap of 2.46 eV, of which a film 500 nm thick on a mirror, with no reflection at its front, absorbs 2.8. With only the radiative loss of a perfect absorber with that gap, a film's efficiency would be 5.4%."]}, "run_times": {"this_property": ["HSE06 single point with band energies (12 atoms, 63 k-points, bands at 5 k-points): 45 s on 32 vCPUs (Intel Xeon).", "r²SCAN single point with independent-particle optics, 2 runs (12 atoms, 4×4×4 k-mesh): 25 s (1 k-point for the optics, 18 empty bands) and 9.5 min (51 empty bands, k·p interpolation between the k-points) on 4 vCPUs (Intel Xeon).", "Together these used 64 vCPU-minutes."]}}